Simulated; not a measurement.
{"property": "XPS core-level shifts at a defect", "host": "β-Si₃N₄", "formula": "Si3N4", "space_group": "P6_3/m", "defect": "C on a site of N", "symbol": "C_N(+1)", "charge": 1, "series": ["Core-level shifts of C in β-Si₃N₄", "Core-level shifts of the host's atoms around a guest on a site of N in β-Si₃N₄"], "method": "Every value is calculated by DFT, and not measured, in the plane-wave PAW program VASP 6.6.1. The cell has 168 sites, on a lattice from r²SCAN in our DFT code, with one mean-value k-point, a cutoff of 410 eV and the PAW files C, N and Si_GW. The start is the lowest state of this charge in an earlier search of many sites, shapes and spins, in r²SCAN and HSE06. Its relaxation is in the meta-GGA r²SCAN, as a closed shell. That state's bonds, charges and core levels are used to choose at most three atoms, within 5.5 Å of the defect. On that structure, r²SCAN, the screened hybrid HSE06 and the GGA PBEsol give each one's binding energy as the difference of two total energies (ΔSCF), without and with a whole core hole. Its electron leaves the cell, the valence electrons relax, and the atoms and the other core electrons are held. The hole has no spin, and there is no spin–orbit coupling. Such an energy holds a constant of the PAW file, so only its shift is given, from a reference in the same supercell. Our own code aligns each cell with the perfect one by its far atoms' core levels, and takes out the potential of a charged defect's images, as Kumagai and Oba's point charges (Phys. Rev. B 89, 195205) in the crystal's calculated static permittivity. Bader charges are from critic2, with the smooth valence density summed in the whole density's basins, so they can differ from all-electron ones. The warm-ups start from neutral atoms' density, which in a charged cell draws a harmless warning from VASP's mixer (BRMIX).", "definitions": "A positive shift is to a higher binding energy. It's that between two peaks of one sample, with one Fermi level, in the limit of few defects. A defect that moves the Fermi level also moves all the peaks together, which isn't counted. A charged defect's own potential is counted, with no screening by free carriers or by a nearby defect of the other sign. The initial-state part is from the Kohn–Sham core level in the ground state, and the screening part is the rest, which is negative where the electrons screen the hole better than at the reference. The final state is the one that an SCF with a closed shell reached, and there are no satellites, widths or intensities. Few atoms lie beside a dilute defect, so a shift doesn't show that its peak could be seen. A small v is a vacancy.", "lab_check": "This method missed its lab check, whose mark was a mean miss of 25%. On 36 shifts of a host's atom with one or two known bonds changed, r²SCAN's mean miss was 0.63 eV, or 56% of the measured shifts' mean size (59% in HSE06 and 52% in PBEsol). Of the 34 that were measured at 0.3 eV or more, it gave 33 the right sign and 1 almost no shift, but it gave the smaller shift of Si–H in silicon the wrong sign. All are lines of O, C, Si, Ge or As, so no metal's line was checked, and none was measured at a lone defect in a bulk crystal. They are of the same bond at a surface, at an interface or in a film, where its strain, screening and charge differ. Our shift was too large in 13 of the 14 where our defect was charged (mostly O–H), and too small in 15 of the 22 where it was neutral. On 6 shifts between two forms of a guest, mostly in heavily doped or implanted samples, r²SCAN's mean miss was 2.55 eV (89%), with every sign right. Most of that miss is from two shifts in SiO₂ between forms of opposite charge, which it made about 2.5 times too large.", "known_error": "In our tests in r²SCAN, a cell about twice as large moved 35 shifts at 16 charged defects by a mean 0.02 eV (1.5% of their mean size) and at most 0.08, and 12 shifts at 6 neutral ones by a mean 0.04 eV (6%) and at most 0.15, at a deep defect in silicon. A cutoff of 600 eV with harder PAW files for the light elements moved 20 shifts by a mean 0.01 eV (0.7%). Like atoms' core levels in the perfect cells differ by up to 0.04 eV, and mostly by under 0.01, so a shift of under 0.1 eV means little. Searching 61 defects again, with three times the random moves, found a lower state at 7 of their 183 stable charges (4%).", "notes": ["In our tests on a few gas molecules, the frozen core of this PAW file for Si made Si 2p shifts about 10% larger than all-electron ΔSCF's in PySCF with bonds to F or Cl, and about 20% with bonds to O."], "lines": [{"line": "C 1s", "atom": "C1", "which": "the defect's own C", "neighbours_in_r²SCAN": "1 N at 1.73 Å and 3 Si at 1.90 Å", "Bader_charge_in_r²SCAN_e": -1.79, "against": "the line of C_Si(0) in the same crystal", "shift_eV": {"r²SCAN": -4.5, "HSE06": -4.5, "PBEsol": -4.25}, "agreement_between_methods": "The three methods agree on the sign. They span 0.25 eV, or 6% of their mean size.", "parts_in_r²SCAN_eV": {"initial_state": -4.16, "screening": -0.34}, "alignment_and_images_included_in_r²SCAN_eV": 0.51, "reference_sites_in_r²SCAN": [{"neighbours": "4 N at 1.52 to 1.54 Å", "Bader_charge_e": 1.2}]}, {"line": "Si 2p", "atom": "Si5", "which": "the Si whose bonds the defect changes most, or one of several such, which is on or near a site of its own, 1.9 Å from the nearest part of the defect", "neighbours_in_r²SCAN": "3 N at 1.72 to 1.73 Å and 1 C at 1.90 Å", "Bader_charge_in_r²SCAN_e": 3.01, "against": "the line of Si in the perfect crystal", "shift_eV": {"r²SCAN": 0.24, "HSE06": 0.26, "PBEsol": 0.25}, "agreement_between_methods": "The three methods agree on the sign. They span 0.02 eV, or 8% of their mean size.", "parts_in_r²SCAN_eV": {"initial_state": 0.36, "screening": -0.12}, "alignment_and_images_included_in_r²SCAN_eV": 0.42, "reference_sites_in_r²SCAN": [{"neighbours": "4 N at 1.73 to 1.74 Å", "Bader_charge_e": 3.08}]}, {"line": "N 1s", "atom": "N2", "which": "of the N at and around the defect, the one with the largest initial-state shift, which is on or near a site of its own, 1.7 Å from the nearest part of the defect", "neighbours_in_r²SCAN": "1 C at 1.73 Å and 3 Si at 1.89 Å", "Bader_charge_in_r²SCAN_e": -1.87, "against": "the line of N on the same kind of site in the perfect crystal", "shift_eV": {"r²SCAN": 2.59, "HSE06": 2.69, "PBEsol": 2.54}, "shift_from_the_mean_line_of_all_its_sites_eV": {"r²SCAN": 2.29, "HSE06": 2.39, "PBEsol": 2.25}, "agreement_between_methods": "The three methods agree on the sign. They span 0.15 eV, or 6% of their mean size.", "parts_in_r²SCAN_eV": {"initial_state": 3.25, "screening": -0.66}, "alignment_and_images_included_in_r²SCAN_eV": 0.42, "reference_sites_in_r²SCAN": [{"share": 0.75, "neighbours": "3 Si at 1.73 to 1.74 Å", "Bader_charge_e": -2.31, "shift_from_the_mean_eV": 0.1}, {"is_this_atom's": true, "share": 0.25, "neighbours": "3 Si at 1.73 Å", "Bader_charge_e": -2.31, "shift_from_the_mean_eV": -0.3}]}], "structure_in_r²SCAN": {"shape": "One C lies 0.60 Å from a 3-fold site of N, with 1 N at 1.73 Å and 3 Si at 1.90 Å. The site of N that holds C is of kind 2 of 2, which has 3 Si at 1.73 Å in the perfect crystal.", "largest_force_eV_per_Å": 0.02, "triplet_above_the_closed_shell_at_this_structure_and_k_point_eV": 3.76, "nearest_and_most_shifted_atoms": {"columns": "atom, x, y and z (Å from the defect's middle), Bader charge (e), and initial-state shift (eV; C 1s, N 1s and Si 2p) from its own site in the perfect crystal, or for one of the defect's own atoms from its reference", "rows": ["C1 0.000 0.000 0.000 -1.79 -4.16", "N2 0.000 0.000 1.733 -1.87 +3.25", "Si3 1.668 0.730 -0.537 +3.01 +0.36", "Si4 -1.466 1.080 -0.537 +3.01 +0.36", "Si5 -0.201 -1.810 -0.538 +3.01 +0.36", "N6 2.570 0.297 0.860 -2.31 +0.36", "N7 -1.541 2.078 0.861 -2.31 +0.37", "N8 -1.028 -2.374 0.860 -2.31 +0.36", "Si9 -0.212 -1.809 2.240 +3.05 +0.93", "Si10 1.673 0.721 2.240 +3.05 +0.93", "Si11 -1.460 1.089 2.241 +3.05 +0.93", "N12 -2.831 0.026 -0.603 -2.32 +0.39", "N13 1.438 2.439 -0.603 -2.32 +0.39", "N14 1.394 -2.464 -0.604 -2.32 +0.39", "N15 -1.397 1.979 -2.016 -2.31 +0.60", "N16 -1.014 -2.200 -2.017 -2.31 +0.60", "N17 0.001 0.000 -3.387 -2.31 +0.67", "N18 2.401 0.216 3.717 -2.31 +0.73", "N19 -1.386 1.971 3.718 -2.31 +0.73", "N20 -1.013 -2.188 3.717 -2.31 +0.73"]}, "references": {"C_Si(0)": "One C lies on a 4-fold site of Si, with 4 N at 1.52 to 1.54 Å."}, "primitive_cell_Å": ["0.0000 0.0000 -2.9061", "3.8027 -6.5865 0.0000", "-7.6055 0.0000 0.0000"], "supercell_matrix": [[0, 2, 1], [0, 1, -1], [-4, -1, 0]], "nearest_image_Å": 13.2}, "run_times": ["r²SCAN relaxation in VASP, with core levels and a triplet's single point (168 atoms): 1,266 s on 16 vCPUs (AMD EPYC).", "r²SCAN relaxation of the perfect cell in VASP, with core levels and Bader charges (168 atoms): 447 s on 16 vCPUs (AMD EPYC).", "r²SCAN relaxation in VASP, with core levels, a triplet's single point and Bader charges (168 atoms): 821 s on 16 vCPUs (AMD EPYC).", "r²SCAN single point in VASP, and its Bader charges in critic2, 3 runs (168 atoms): 226 to 337 s each on 16 vCPUs (AMD EPYC).", "r²SCAN single points without a core hole and with each, in VASP, from a semilocal warm-up, 4 runs (168 atoms): 382 to 740 s each on 16 vCPUs (AMD EPYC, Intel Xeon).", "HSE06 single point without a core hole, in VASP, from a semilocal warm-up, 3 runs (168 atoms): 684 to 904 s each on 16 vCPUs (AMD EPYC, Intel Xeon).", "HSE06 single point with a core hole, in VASP, from a semilocal warm-up, 7 runs (168 atoms): 653 to 1,046 s each on 16 vCPUs (AMD EPYC, Intel Xeon).", "PBEsol single points without a core hole and with each, in VASP, from a semilocal warm-up, 4 runs (168 atoms): 148 to 350 s each on 16 vCPUs (AMD EPYC, Intel Xeon).", "PBEsol single point without a core hole, in VASP, from a semilocal warm-up (168 atoms): 168 s on 16 vCPUs (AMD EPYC)."]}